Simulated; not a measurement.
{"formula": "TiCo4Ga", "space_group": "F-43m", "property": "magnetic ground state among collinear orders", "method": {"name": "r²SCAN", "program": "dft", "known_error": "On metals of V to Ni other than oxides and halides in our tests, it told rightly whether a magnet has a net moment or is an antiferromagnet in 82 of 96, made strong magnets' net moments 14% too large on average, and gave moments to 13 of 22 that have no magnetic order. Its competing phases and elements may have used any of our builds. Put on one zero, their energies agreed within 0.13 meV per atom in nine of ten, but about one magnetic run in fifty ended in another state."}, "notes": ["The moments are spins alone, and a site's is that within a sphere whose radius is about 0.4 of its atom's shortest bond.", "Moments that are too large can reverse the polarisation's sign, as they do in iron.", "r²SCAN puts the magnetic metals Cr, Fe and Co too low in energy beside many of their compounds, so one that has been made can seem unstable, most of all where that element is among its competing phases.", "In our tests r²SCAN made most magnetic metals' net moments too large, a few by over half. A weak moment can be several times too large, and even a large one may not be real."], "caution": "Some of these results are doubtful; see the notes after them.", "structure": {"cell": {"a": 6.665}, "sites": [["Ti", "4a", 0, 0, 0], ["Co", "16e", 0.6253, 0.6253, 0.6253], ["Ga", "4c", 0.25, 0.25, 0.25]], "relaxed_in": "r²SCAN", "starting_structure": "a calculated one from the Alexandria database"}, "values": {"magnetic_order": "ferrimagnetic", "kind_of_order_is_decided_in_this_method": true, "net_moment_μB_per_formula_unit": 5.96, "magnetisation_T": 0.94, "site_moments_μB": {"Ti": -0.68, "Co": 1.79}, "spin_polarisation_at_fermi_level_percent": -22, "list_of_orders": [{"order": "the ground state's order (spins opposed in none of the Co–Co pairs at 2.36 Å and all of the Co–Ti pairs at 2.76 Å)", "energy_meV_per_magnetic_atom": 0}, {"order": "spins opposed in 1/4 of the Co–Co pairs at 2.36 Å and 3/4 of the Co–Ti pairs at 2.76 Å (0.4 μB on Ti)", "energy_meV_per_magnetic_atom": 70}, {"order": "spins opposed in 1/4 of the Co–Co pairs at 2.36 Å (no moment on Ti)", "energy_meV_per_magnetic_atom": 72}]}, "ground_state": {"method": "r²SCAN", "program": "dft", "energy_above_hull_meV_per_atom": 178}, "notes_on_the_results": {"notes": ["By their coarse meshes of k-points, the list's energies can be several meV off.", "The polarisation is averaged over about 0.1 eV, and is negative since it favours the minority spin.", "This is the lowest state found from 12 collinear starts. The list's distances and energies, per Co, are from rougher runs with fewer k-points, on the structure relaxed from parallel spins. Some spins of a parallel start turned over by themselves, so there is no relaxed parallel state to compare with. The list leaves out further states, from +97 up."]}}